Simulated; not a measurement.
{"formula": "Y2Co(SO4)2(TeO3)2", "space_group": "P-1", "property": "vacancy", "of": {"defect": "O vacancy", "site": ["O", "2i", 0.1301, 0.7748, 0.929], "charge": 0}, "method": {"name": "r²SCAN+U (U = 2.3 eV on Co) supercell, relaxed in a fixed cell", "program": "dft", "known_error": ""}, "notes": ["It is in a ferromagnetic supercell of 105 atoms that repeats every 10.9 Å.", "With a U, the energy of elemental O has a shift that is fitted to measured formation enthalpies.", "In the compound the chemical potential of O is at most its element's, and wherever it is lower, the vacancy costs less by as much.", "Only the neutral defect was calculated, though in a crystal with a gap a charged one may cost less.", "An element's sites are numbered in the order in which the structure lists them.", "The values leave out spin–orbit coupling.", "The remaining notes are on the crystal's structure and ground state.", "In our tests on oxides, the gap in r²SCAN with a U missed measured ones by 0.5 eV on average, and was about as often too wide as too narrow.", "r²SCAN+U can choose the wrong magnetic order, or give one to a crystal that really has none."], "caution": "The crystal's structure or ground state is in some doubt; see the notes after the results.", "structure": {"cell": {"a": 5.264, "b": 7.811, "c": 8.091, "alpha": 64.54, "beta": 72.82, "gamma": 85.86}, "sites": [["Y", "2i", 0.0813, 0.2517, 0.5181], ["Co", "1a", 0, 0, 0], ["Te", "2i", 0.5156, 0.2731, 0.8386], ["S", "2i", 0.2332, 0.7548, 0.7488], ["O", "2i", 0.0929, 0.5943, 0.7552], ["O", "2i", 0.1301, 0.7748, 0.929], ["O", "2i", 0.1796, 0.9254, 0.5859], ["O", "2i", 0.2498, 0.5612, 0.3963], ["O", "2i", 0.2526, 0.9228, 0.169], ["O", "2i", 0.276, 0.1942, 0.7491], ["O", "2i", 0.4789, 0.2711, 0.2865]], "relaxed_in": "r²SCAN+U (U = 2.3 eV on Co)", "starting_structure": "a calculated one from the Materials Cloud three-dimensional crystals database, as copied in the data set Massive Atomic Diversity"}, "values": {"formation_energy_with_its_atom_put_in_its_element_eV": 3.02, "element_as": "O₂'s fitted energy", "change_of_net_moment_muB": 0.0}, "ground_state": {"method": "r²SCAN+U", "program": "dft", "energy_above_hull_meV_per_atom": 0, "magnetic_order": "ferromagnetic", "kind_of_order_is_decided_in_this_method": false}, "notes_on_the_results": {"notes": ["Of the sites that DFT relaxed, the cheapest is O2.", "Relaxing moves the nearest atom, S, by 0.18 Å inwards.", "The crystal's gap in r²SCAN+U is 3.66 eV, and the vacancy leaves no level deep in it, and no free electrons or holes. Its empty levels lie down to about 0.2 eV under the conduction band, and its filled levels lie in the valence band or near it, so any electrons that it frees lie that low, which doesn't rule out a deep donor.", "Taken as a simple anion's, the vacancy frees two electrons. No single atom with a U takes up much of them. Other placements may be lower.", "A learned potential (PET-OMat) gave DFT its first guesses, and found no other low minimum by pushing the atoms around this vacancy. Also relaxed: O1, 0.05 eV higher (its largest move is O's 0.30 Å); O3, 0.17 eV higher (its largest move is O's 0.79 Å and its shortest new contact is O–O at 3.17 Å); O7, 0.27 eV higher (its largest move is S's 0.28 Å); O5, 0.61 eV higher; O4, 0.66 eV higher; O6, 0.86 eV higher.", "The remaining notes are on the crystal's structure and ground state.", "The magnetic order is undecided, since the lowest states are too close to rank with confidence."]}, "run_times": {"this_property": ["The learned potential PET-OMat, relaxations of a supercell with a vacancy (104 atoms, 7 defect positions): 4.1 min on 16 vCPUs (AMD EPYC).", "r²SCAN+U relaxation in a fixed cell, 14 runs (6 k-points, spin-polarised): from 3.2 min (104 atoms, 6 steps) to 9.9 min (104 atoms, 7 steps) on 16 vCPUs (Intel Xeon), summing to 63 min.", "r²SCAN+U single point, 4 runs (spin-polarised): from 12 s (21 atoms, 60 k-points) to 2.6 min (104 atoms, 12 k-points) on 16 vCPUs, summing to 5.3 min.", "Together these used 19 vCPU-hours.", "Its runs, timed or not, include those on the perfect crystal, but not any shared ones behind its element's energy."]}}